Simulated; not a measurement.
{"formula": "CrGeON", "space_group": "Pmc2_1", "property": "band gap and magnetic moments under pressure", "method": {"name": "r²SCAN, from cells of slightly less and more volume with the shape and atoms relaxed, at 0 K", "program": "dft", "known_error": "In our tests of r²SCAN on nine mostly stiff crystals without moments, the gap's dE/d ln V was on average 1.0 eV from the measured one and its dE/dP 7 meV per GPa, though a soft crystal's error per GPa can be many times that, and those tests say nothing of a magnet's slopes."}, "notes": ["The remaining notes are on the crystal's structure and ground state.", "r²SCAN can choose the wrong magnetic order, or give one to a crystal that really has none."], "caution": "Some of these results are doubtful; see the notes after them.", "values": {"gap_slope_with_pressure_meV_per_GPa": 14.1, "gap_slope_with_log_volume_eV": -1.3, "least_direct_gap_slope_with_log_volume_eV": -1.3, "log_moment_slope_with_log_volume": 0.6, "hydrostatic_bulk_modulus_GPa": 92.0}, "structure": {"cell": {"a": 3.061, "b": 6.001, "c": 5.209}, "sites": [["Cr", "2a", 0, 0.1004, 0], ["Ge", "2b", 0.5, 0.3748, 0.4397], ["O", "2a", 0, 0.24, 0.5687], ["N", "2b", 0.5, 0.3511, 0.092]], "relaxed_in": "r²SCAN", "starting_structure": "a calculated one from the Open Quantum Materials Database"}, "ground_state": {"method": "r²SCAN", "program": "dft", "energy_above_hull_meV_per_atom": 659, "band_gap_eV": 0.19, "magnetic_order": "antiferromagnetic"}, "notes_on_the_results": {"notes": ["With 1% less and more volume (steps of 0.01 in ln V), and the shape and atoms relaxed, in the same magnetic order, the pressure changes by +0.96 and −0.88 GPa, which is a bulk modulus of 92.0 GPa. Each 1% of volume changes a by 0.18%, b by 0.34% and c by 0.49%.", "The r²SCAN gap changes by +13 meV when squeezed and by −12 meV when stretched, so dE/d ln V is −1.30 eV and dE/dP is 14.1 meV per GPa.", "The gap stays direct, so the least direct gap has nearly the same slope.", "The integral of the spin density's size, which is 1.02 μB per atom, changes by −0.61% when squeezed and by +0.58% when stretched, so d ln m/d ln V is 0.60.", "Its elastic constants didn't settle whether the structure is mechanically stable, and these results are for it with its symmetry kept.", "The remaining notes are on the crystal's structure and ground state.", "The crystal's relaxation moved far from the starting structure.", "Without a U, the gap in r²SCAN of a compound with moments on an open d shell can be several times too narrow."]}, "run_times": {"this_property": ["r²SCAN relaxation in a fixed cell, 8 runs (16 atoms, 192 k-points, spin-polarised): from 14 s (1 step) to 34 s (5 steps) on 16 vCPUs (AMD EPYC), summing to 3.0 min.", "r²SCAN single point with band energies, 3 runs (16 atoms, 192 k-points, spin-polarised): from 28 s (bands at 147 k-points) to 32 s (bands at 133 k-points) on 16 vCPUs (AMD EPYC), summing to 91 s.", "Together these used 73 vCPU-minutes."]}}